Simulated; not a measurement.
{"formula": "FeInGaO4", "space_group": "Imma", "property": "effective masses", "method": {"name": "r²SCAN+U without spin–orbit coupling or phonons, as the bare bands' conductivity masses, averaged over each edge's carriers at 300 K", "program": "The DFT code and BoltzTraP2 26.3.1"}, "notes": ["A carrier's mass is the harmonic mean over directions.", "The distance to the next band is the least at one k-point, among the states within 0.1 eV of the edge.", "Spin–orbit coupling on its heavy atoms can change the masses markedly.", "The moments are held in their order, which a real crystal may have lost at 300 K. Another order, even of nearly the same energy, can halve or double a heavy mass.", "These masses can depend strongly on the U, and with the same U two codes differed by a quarter in one of our tests. Real carriers in such a crystal may hop as small polarons, which are left out.", "The remaining notes are on the crystal's structure and ground state.", "In our tests on oxides, the gap in r²SCAN with a U missed measured ones by 0.5 eV on average, and was about as often too wide as too narrow.", "r²SCAN+U can choose the wrong magnetic order, or give one to a crystal that really has none."], "caution": "Some of these results are doubtful; see the notes after them.", "values": {"electron_mass_mₑ": 0.29, "electron_masses_by_direction_mₑ": {"along a": 0.27, "along c": 0.29, "along b": 0.3}, "electron_density_of_states_mass_mₑ": 0.28, "effective_density_of_conduction_states_at_300_K_per_cm3": 3.8e+18, "distance_to_the_next_conduction_band_of_its_spin_eV": 2.5, "hole_mass_mₑ": 11, "hole_masses_by_direction_mₑ": {"along c": 5.7, "along b": 16, "along a": 32}, "hole_density_of_states_mass_mₑ": 11, "effective_density_of_valence_states_at_300_K_per_cm3": 9.5e+20, "distance_to_the_next_valence_band_of_its_spin_eV": 0.0}, "structure": {"cell": {"a": 5.993, "b": 6.245, "c": 8.646}, "sites": [["Fe", "4c", 0.25, 0.25, 0.25], ["In", "4a", 0, 0, 0], ["Ga", "4e", 0, 0.25, 0.6308], ["O", "8h", 0, 0.0017, 0.2508], ["O", "8i", 0.2499, 0.25, 0.4988]], "relaxed_in": "r²SCAN+U (U = 2.5 eV on Fe)", "starting_structure": "a calculated one from the Alexandria database"}, "ground_state": {"method": "r²SCAN+U", "program": "dft", "energy_above_hull_meV_per_atom": 25, "magnetic_order": "antiferromagnetic"}, "notes_on_the_results": {"notes": ["The magnetic cell is twice as large as the crystal's primitive cell. That folds the bands, so the next band can be the same one, brought from another wavevector.", "The remaining notes are on the crystal's structure and ground state.", "The lowest calculated mixture of competing phases rests on the fitted energy of Fe, with which that metal's compounds are usually off by 0.1 eV for each of its atoms, and seldom by over 0.3. Alloys and other metal-rich compounds of Fe are left out in r²SCAN+U, and one of them might lower the mixture."], "on_the_method": {"known_error": "We have no test on magnets or on bands as narrow as its holes', whose masses depend strongly on the functional and the U, and whose real carriers often hop as small polarons."}}, "run_times": {"this_property": ["r²SCAN+U single point with band energies, 7 runs (28 atoms, 108 k-points, spin-polarised): from 15 s (bands at 1 k-point) to 2.3 min (bands at 320 k-points) on 16 vCPUs (AMD EPYC), summing to 6.5 min.", "BoltzTraP2, band interpolation and Boltzmann transport (28 atoms, 6 bands, 393 irreducible k-points): 15 s on 4 vCPUs (AMD EPYC).", "Together these used 1.8 vCPU-hours."]}}